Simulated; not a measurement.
{"formula": "K2CeBiS4", "space_group": "P2/m", "property": "band gap", "method": {"name": "HSE06, without phonons or spin–orbit coupling", "program": "dft", "known_error": "We have no test on such magnets, and in our tests on 44 magnetic insulators of 3d metals HSE06 missed the measured gap by 0.7 eV on average."}, "notes": ["The least direct gap is taken within one spin.", "Spin–orbit coupling, which is left out, may narrow this gap.", "In our tests on 266 insulators with bismuth, it took 0.45 eV off the gap in the median, and up to 1.7.", "HSE06 with spin–orbit coupling isn't set up here for magnets.", "Coordinates of k are in the reciprocal axes of the conventional cell.", "The remaining notes are on the crystal's structure and ground state.", "r²SCAN leaves the 4f electron of trivalent Ce at the Fermi level, which can make an insulator a metal. A partly filled 4f shell has several states in r²SCAN, and a calculation can end in one that is up to 0.1 eV per atom above the lowest.", "The ground state's two gaps alone don't show whether spin–orbit coupling has inverted the bands.", "r²SCAN+rVV10 can choose the wrong magnetic order, or give one to a crystal that really has none."], "caution": "The crystal's structure or ground state is in some doubt; see the notes after the results.", "values": {"band_gap_eV": 2.75, "gap_type": "between opposite spins", "valence_top_at": "zone-boundary point k = (0, 0.5, 0)", "conduction_bottom_at": "zone-boundary point k = (0, 0, 0.5)", "least_direct_gap_eV": 2.84, "least_direct_gap_at": "zone-boundary point k = (0, 0, 0.5)", "band_gap_with_spin_orbit_eV": null}, "structure": {"cell": {"a": 7.215, "b": 4.167, "c": 7.671, "beta": 108.25}, "sites": [["K", "1a", 0, 0, 0], ["K", "1e", 0.5, 0.5, 0], ["Ce", "1f", 0, 0.5, 0.5], ["Bi", "1g", 0.5, 0, 0.5], ["S", "2m", 0.239, 0, 0.7116], ["S", "2n", 0.2637, 0.5, 0.2875]], "relaxed_in": "r²SCAN+rVV10", "starting_structure": "a calculated one from the Alexandria database"}, "ground_state": {"method": "r²SCAN+rVV10", "program": "dft", "energy_above_hull_meV_per_atom": 1, "band_gap_eV": 0.64, "band_gap_with_spin_orbit_eV": 0.21, "magnetic_order": "ferromagnetic", "kind_of_order_is_decided_in_this_method": false}, "notes_on_the_results": {"notes": ["The valence top is in the majority spin, and the conduction bottom in the other.", "The remaining notes are on the crystal's structure and ground state.", "The magnetic order is undecided, since the lowest states are too close to rank with confidence.", "The gap depends on the order: in r²SCAN+rVV10 and on the same k-points, another state, with opposed spins and no net moment, has a gap that is 0.05 eV wider."]}, "run_times": {"this_property": ["HSE06 single point with band energies, with its SCF unconverged (8 atoms, 45 k-points, bands at 9 k-points, spin-polarised): 33 s on 16 vCPUs (Intel Xeon).", "HSE06 single point with band energies (8 atoms, 45 k-points, bands at 9 k-points, spin-polarised): 4.4 min on 16 vCPUs (Intel Xeon).", "Together these used 79 vCPU-minutes."]}}